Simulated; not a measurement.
{"formula": "BaTiSe3", "space_group": "P6_3/mmc", "property": "plasma frequency and Fermi velocity", "method": {"name": "r²SCAN+rVV10", "program": "The DFT code and BoltzTraP2 26.3.1", "known_error": "In our tests on 28 metals, its plasma frequencies missed the measured ones by 13% in the median and were mostly too high, most of all in the magnets Fe and FeSn, at 1.7 and 2.6 times the measured."}, "notes": ["BoltzTraP2 interpolated the bands from 480 irreducible k-points. The sums over the Fermi surface are at 300 K, without spin–orbit coupling. The plasma frequency is Drude's, unscreened. All electrons are taken to have one mean free path λ, which isn't calculated. Correlations that make electrons heavier are left out."], "caution": "Some of these results are doubtful; see the notes after them.", "structure": {"cell": {"a": 7.027, "c": 6.007}, "sites": [["Ba", "2c", "1/3", "2/3", 0.25], ["Ti", "2a", 0, 0, 0], ["Se", "6h", 0.8306, 0.6612, 0.25]], "relaxed_in": "r²SCAN+rVV10", "starting_structure": "a calculated one from the Materials Project"}, "values": {"plasma_frequency_eV": 1.32, "rms_fermi_velocity_1e5_m_per_s": 2.77, "resistivity_times_mean_free_path_1e-16_ohm_m2": 87.0, "lowest_plasma_frequency_eV": 1.02, "highest_plasma_frequency_eV": 1.79, "resistivity_times_mean_free_path_along_best_axis_1e-16_ohm_m2": 52.0, "resistivity_times_mean_free_path_along_worst_axis_1e-16_ohm_m2": 131}, "ground_state": {"method": "r²SCAN+rVV10", "program": "dft", "energy_above_hull_meV_per_atom": 5, "magnetic_order": "none"}, "notes_on_the_results": {"notes": ["The plasma frequency is 1.02 eV in the ab plane and 1.79 along c, with a root mean square of 1.32.", "The resistivity times λ is 131 × 10⁻¹⁶ Ω m² in the ab plane and 52.0 along c, with a harmonic mean of 87.0.", "In this method it has few carriers, whose number rests on a slight overlap of the bands, so these figures are only rough."]}, "run_times": {"this_property": ["r²SCAN+rVV10 single point with band energies, 7 runs (10 atoms, 252 k-points): from 8 s (bands at 84 k-points) to 36 s (bands at 320 k-points) on 16 vCPUs, summing to 2.0 min.", "BoltzTraP2, band interpolation and Boltzmann transport, 4 runs (10 atoms): from 3 s (7 bands, 40 irreducible k-points) to 4 s (7 bands, 480 irreducible k-points) on 4 vCPUs (AMD EPYC), summing to 13 s.", "Together these used 33 vCPU-minutes."]}}